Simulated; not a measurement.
{"formula": "AgF2", "space_group": "Immm", "property": "magnetic ordering temperature, exchange couplings and magnons", "method": {"name": "r²SCAN+rVV10 fit to collinear orders' energies, with a classical Monte Carlo", "program": "The DFT code and UppASD 6.0.2", "known_error": "Our tests had too few crystals with such spins to give its error."}, "notes": ["The couplings are from the energies of collinear orders, with the relaxed crystal held. 28 runs were made, in cells of up to 12 atoms. The k-meshes have 108 to 288 points.", "The Curie–Weiss temperature is much rougher than an ordering temperature, and can have the wrong sign where couplings compete.", "A coupling's neighbours are the number of such pairs that an atom of its first site has, on average.", "The model lacks the coupling between spins two steps apart along a row of neighbours that repeats every 3.91 Å. Where other fits of ours had such a coupling, it made 23 of 149 otherwise stable orders unstable, so a spiral isn't ruled out for the crystal.", "With the same couplings, quantum spins S would have mean-field and Curie–Weiss temperatures (S + 1)/S times as large as these classical ones.", "The remaining notes are on the crystal's structure and ground state.", "Without a U, the gap in r²SCAN+rVV10 of a compound with moments on an open d shell can be several times too narrow.", "r²SCAN+rVV10 can choose the wrong magnetic order, or give one to a crystal that really has none."], "caution": "Some of these results are doubtful; see the notes after them.", "structure": {"cell": {"a": 3.343, "b": 4.47, "c": 5.463}, "sites": [["Ag", "2a", 0, 0, 0], ["F", "4j", 0.5, 0, 0.2395]], "relaxed_in": "r²SCAN+rVV10", "starting_structure": "a calculated one from the Open Quantum Materials Database"}, "values": {"neel_temperature_K": 24, "mean_field_temperature_K": 159, "curie_weiss_temperature_K": -139, "model_keeps_the_order": true, "magnon_bandwidth_meV": 85, "fastest_magnon_speed_km_per_s": 36, "mean_spins_with_what_they_induce_μB": {"Ag": 1.0}, "chief_couplings": [{"pair": "Ag–Ag", "distance_Å": 3.34, "neighbours": 2, "spins": "opposed", "J_meV": -21.1}, {"pair": "Ag–Ag", "distance_Å": 3.9, "neighbours": 8, "spins": "half opposed", "J_meV": 1.1}, {"pair": "Ag–Ag", "distance_Å": 5.46, "neighbours": 2, "spins": "opposed", "J_meV": -0.7}, {"pair": "Ag–Ag", "distance_Å": 6.13, "neighbours": 8, "spins": "half opposed", "J_meV": 0.12}, {"pair": "Ag–Ag", "distance_Å": 6.69, "neighbours": 2, "spins": "parallel", "J_meV": -1.3}]}, "measured": ["Measured on AgF2 (phase not stated): Néel temperature -110 °C (predominantly antiferromagnetic below this).", "Measured on AgF2 (α, Pbca): Néel temperature 163 K (canted antiferromagnet).", "Measured on AgF2 (orthorhombic, Pbca): Néel temperature 163 K."], "ground_state": {"method": "r²SCAN+rVV10", "program": "dft", "energy_above_hull_meV_per_atom": 49, "magnetic_order": "antiferromagnetic"}, "notes_on_the_results": {"notes": ["They are fitted to E = −Σ J e·e over pairs of unit vectors, so a positive J favours parallel spins. There are 10 couplings, out to 7.4 Å, which take in those of longer bonds. Of the couplings, 5 are too small to tell from none, and taken as none. The fit misses the energies by 0.14 meV per spin, where those energies span 49 meV per spin. Divalent silver is like divalent copper, for which KCuF₃ came out over four times too warm, and it has hardly been tested here.", "All of one atom's couplings add up to: Ag +41.0 meV. In such a sum each counts as positive where it favours this order. In the model, parallel spins lie 38 meV per spin above this order, with the structure held.", "In the model this order is stable against every small turn, so no spiral, canting or other order lies lower.", "In one direction its order has next to no stiffness, since its layers or chains are hardly coupled or since couplings cancel, and a lone layer or chain of such spins never quite orders. So the Monte Carlo's figure is only an estimate: the temperature at which the order spreads across the finite sample that was simulated, or across one of its layers. Whether and where the real crystal orders would depend on its anisotropy and on quantum fluctuations, which are left out.", "The magnons are from linear spin-wave theory without anisotropy. The long waves' speed in the slowest direction couldn't be settled.", "The remaining notes are on the crystal's structure and ground state.", "The crystal's relaxation began in space group C2/m with 3 atoms in the primitive cell, and ended within 0.03 Å of the higher symmetry of space group Immm.", "The crystal lies 49 meV per atom above another structure of this formula, a measured one (COD 1509321) in space group Pbca.", "Against the structure on which the magnetic orders were first compared, the lowest one's relaxation strains the crystal by up to 2.1% and shifts atoms by up to 0.04 Å."]}, "run_times": {"this_property": ["r²SCAN+rVV10 single point, 16 runs (spin-polarised): from 11 s (6 atoms, 240 k-points) to 19 s (12 atoms, 112 k-points) on 4 vCPUs (Intel Xeon), summing to 4.3 min.", "r²SCAN+rVV10 single point, 12 runs (12 atoms, spin-polarised): from 7 s (120 k-points) to 14 s (144 k-points) on 16 vCPUs (Intel Xeon), summing to 2.0 min.", "UppASD, classical Heisenberg Monte Carlo temperature scan with the model's ground state and spin waves (2 spins and 22 couplings per cell, supercells of some thousands of spins): 46 s on 16 vCPUs (AMD EPYC).", "Together these used 62 vCPU-minutes."]}}